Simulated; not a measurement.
{"formula": "TlInCr2O8·2H2O", "space_group": "C2/m", "property": "effective masses", "method": {"name": "r²SCAN without spin–orbit coupling or phonons, as the bare bands' conductivity masses, averaged over each edge's carriers at 300 K", "program": "The DFT code and BoltzTraP2 26.3.1"}, "notes": ["A carrier's mass is the harmonic mean over directions.", "The distance to the next band is the least at one k-point, among the states within 0.1 eV of the edge.", "Spin–orbit coupling on its heavy atoms can change the masses markedly.", "Coordinates of k are in the reciprocal axes of the conventional cell.", "The remaining notes are on the crystal's structure and ground state.", "The gap in r²SCAN is typically 20 to 30% too narrow, by our tests."], "caution": "Some of these results are doubtful; see the notes after them.", "structure": {"cell": {"a": 10.972, "b": 5.731, "c": 7.707, "beta": 114.21}, "sites": [["Tl", "2a", 0, 0, 0], ["In", "2c", 0, 0, 0.5], ["Cr", "4i", 0.3933, 0, 0.2094], ["O", "4i", 0.215, 0, 0.5886], ["O", "4i", 0.2699, 0, 0.2704], ["O", "4i", 0.3416, 0, 0.9812], ["O", "8j", 0.0129, 0.2606, 0.7039], ["H", "4i", 0.2582, 0, 0.5001], ["H", "4i", 0.2788, 0, 0.7215]], "relaxed_in": "r²SCAN", "starting_structure": "a calculated one from the Open Quantum Materials Database"}, "values": {"electron_mass_mₑ": 7.5, "electron_masses_by_direction_mₑ": {"along b": 5.3, "at 2° from a": 8.0, "at 2° from the normal to the ab plane": 11}, "electron_density_of_states_mass_mₑ": 14, "effective_density_of_conduction_states_at_300_K_per_cm3": 1.3e+21, "conduction_bottom_at": "Γ", "distance_to_the_next_conduction_band_eV": 0.0, "hole_mass_mₑ": 2.3, "hole_masses_by_direction_mₑ": {"at 5° from c": 0.92, "at 5° from the normal to the bc plane": 5.7, "along b": 16}, "hole_density_of_states_mass_mₑ": 3.7, "effective_density_of_valence_states_at_300_K_per_cm3": 1.8e+20, "valence_top_at": "zone-boundary point k = (0, 0, 0.5)", "distance_to_the_next_valence_band_eV": 0.59}, "ground_state": {"method": "r²SCAN", "program": "dft", "energy_above_hull_meV_per_atom": 0, "magnetic_order": "none"}, "notes_on_the_results": {"on_the_method": {"known_error": "We have no test on bands as narrow as its electrons', whose masses depend strongly on the functional, and whose real carriers often hop as small polarons, while in our tests the holes' masses of nine semiconductors were 13% off HSE06's."}}, "run_times": {"this_property": ["r²SCAN single point with band energies, 5 runs (18 atoms, 48 k-points): from 8 s (bands at 72 k-points) to 19 s (bands at 291 k-points) on 16 vCPUs, summing to 62 s.", "r²SCAN single point with band energies (18 atoms, 48 k-points, bands at 1 k-point): 13 s on 4 vCPUs (Intel Xeon).", "BoltzTraP2, band interpolation and Boltzmann transport (18 atoms, 5 bands, 580 irreducible k-points): 6 s on 4 vCPUs (AMD EPYC).", "Together these used 18 vCPU-minutes."]}}